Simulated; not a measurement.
{"property": "capture of carriers at a defect's level", "host": "β-Ga₂O₃", "formula": "Ga2O3", "space_group": "C2/m", "defect": "an interstitial O next to an interstitial O", "symbol": "O_i–O_i", "level": "(+1/0)", "series": ["Capture at the levels of O_i–O_i in β-Ga₂O₃", "Capture at the (+1/0) level of O_i in β-Ga₂O₃, alone and with a neighbouring defect"], "method": "Every value is calculated by DFT, and not measured, in our plane-wave PAW DFT code. Each is under its method's name: the screened hybrid HSE06; DD-r²SCAN, which is r²SCAN with a share of 1/ε∞ = 0.265 of unscreened exact exchange; the middle-range hybrid HISS; or plain r²SCAN, whose gap is too narrow. The cell has 170 sites, on r²SCAN's lattice, with one mean-value k-point and smooth cutoffs centred on 510 eV (HSE06 and HISS) and 540 eV (DD-r²SCAN and r²SCAN). Each charge's start came from a search of many sites, shapes and spins in r²SCAN and HSE06, on an earlier build. HSE06 relaxed those starts. To find two states that a downhill path joins, one charge's structure is then given the other charge and relaxed. Each method relaxed both states at those spins, and followed each along the line through the minima, with closed shells kept unpolarised. Lower electronic states were searched for at both minima's structures, and not at the other points. The points take a looser SCF tolerance than the default, which moved a test's energy by under 0.2 meV. Where the carrier leaves its orbital on the defect, the difference of the two curves is extended as a straight line. Levels have Kumagai and Oba's correction (Phys. Rev. B 89, 195205), and count from that method's own band edges. The ions beyond the cell are added, as a second vibration that a point charge displaces, to the relaxation energies, Huang–Rhys factors, light, barriers and cross-sections. Cross-sections follow Alkauskas, Yan and Van de Walle (Phys. Rev. B 90, 075202), on each method's anharmonic curves. All take HSE06's electron–phonon coupling with the bands within 26 meV of the edge, uncorrected for the cell's charge, and a point charge's Sommerfeld factor at HSE06's harmonic mean mass. That analysis is by our own code. There is no spin–orbit coupling, dispersion term, vibrational entropy or narrowing of the gap by vibrations.", "lab_check": {"result": "This kind missed most of the marks that were set before it was compared with measurements. Only its levels passed. The figures are HSE06's, mostly for Si, Ge and GaN, and no gate oxide or silicon nitride was checked.", "levels": "Passed in HSE06 and DD-r²SCAN, and missed in the other two. 55 of 57 were found, and missed by 0.13 eV on average (10% of the gap), and by up to 0.67. DD-r²SCAN's missed by 0.13, HISS's by 0.18 and r²SCAN's by 0.28. Differences within a host missed by 0.14 eV, which is 90% of their mean size, though those over 0.2 eV had the right sign in 93% of pairs. The only three in oxides (Ga₂O₃ and ZnO) were all about 0.4 eV too shallow (34 to 71% of their depth). HSE06's gaps of GaN and AlN are 8% too narrow, and the other hybrids' 5 to 16% too wide. Oxides' gaps may be further off.", "relaxation_energies": "Missed. 20 were too large by 0.17 eV on average (53% of the measured mean), as an offset and not a factor, and the other hybrids' were larger still. In GaN about 0.07 eV of that comes from how the measured ones are defined. Changes within a host were good to 28%, and those over 0.1 eV had the right sign in 96% of pairs. Ten phonon energies were 37% too low, largely as they leave out the ions beyond the cell.", "light": "Missed. All 16 energies were too low, by 0.45 eV on average (17%; DD-r²SCAN's missed by 12% and HISS's by 11%) and by up to 1.3 in ZnO, though changes over 0.2 eV within a host all had the right sign. Ten widths in GaN were within 11% on average, but their order was unreliable.", "cross_sections": "Missed badly. 30 of 44 got a value. The 16 that release under three times their relaxation energy were off by a median factor of 10, and by up to 10⁵. The other 14 were off by a median factor of about 6,000, and by up to 10¹⁰ or more, nearly all too low, as were all 7 at attractive centres.", "barriers": "Missed. The cross-sections' own had a value for only 11, which missed by 0.02 eV on average, or as much as their size. Of the 16 classical barriers on the curves, 8 were under 0.1 eV, and the rest were 0.12 to 2.3 eV. So a high barrier or a small cross-section here doesn't show that the real capture is slow."}, "known_error": "A random sample, of 69 levels of 25 defects, was repeated in HSE06 in a cell about twice as large, at one k-point. In gaps over 2 eV the levels moved by 0.3% of the gap on average, the relaxation energies by 1.5% of their mean and the barriers by 5% of theirs. In narrower gaps those were 1.3%, 7% and 27%, the last mostly in a few cases. Cross-sections typically moved under twofold, but at worst by over 10⁵ (in Ge). By the later, fuller set of those repeats, about one in nine distances between the minima, and one in seven Huang–Rhys factors, moved by 10% or more. Searching 26 crossings in all coordinates changed their barriers by about 20% of their mean, and lowered 5 by over 0.1 eV. In a small cell, VASP's HSE06 repeated 172 sums of the two relaxation energies to 0.3% of their mean in the wider gaps, and to 0.5% in the narrower. In one more it ended in another electronic state, and was 55% higher. A barrier that rests on an extended curve is rough. Searching 61 defects again, with three times the random moves, found a lower state at 7 of their 183 stable charges (4%).", "definitions": "Q is the mass-weighted distance along the straight line from the higher charge's minimum (x = 0) to the lower's (x = 1). A charge's relaxation energy is its energy at the other's structure above its own minimum. Its phonon energy is from the cell's curvature along Q about that minimum, and its Huang–Rhys factor counts the phonons in its relaxation. A barrier on the curves is the least classical energy at which the two states meet, with the carrier at its band's edge. Tunnelling or a crossing off the line can make a real activation energy far lower, and a repulsive centre's field adds to it. Marcus's is (released − λ)²/4λ, for the mean relaxation energy λ, where the two are within twofold. A capture is inverted if it releases more than the final charge's relaxation energy. Light's energies are vertical ones, between the level and that band's edge. They're given where they lie in the gap and both charges keep the carrier on the defect, and don't show that it glows. A width is at half height, for a Gaussian. It takes one vibration along the line for all those in the cell, and so is narrower than they would give wherever soft and stiff ones both take part. A cross-section is for direct capture by many phonons alone, into one final structure, and is the coefficient over √(3kT/m), with the density-of-states mass. It leaves out capture through excited or hydrogen-like states, other vibrations, Auger capture and light, so a real one can be far larger. The carrier is taken to be in its band, though many oxides trap holes by themselves. A host's atom between the sites, with an empty site beside it, has sometimes just swung aside by about 1 Å, with its bonds whole. A small v is a vacancy.", "notes_with_values_in_HSE06_unless_they_name_another_method": ["In this host HSE06 traps a hole with no defect, about 0.24 eV from its band's edge. So a defect binds one only by as much as its level is deeper than that.", "Some of these results are doubtful; see the notes after them."], "band_gap_eV": {"HSE06": 4.21, "DD-r²SCAN": 5.54, "HISS": 5.39, "r²SCAN": 3.02}, "level_above_valence_band_eV": {"HSE06": 1.31, "DD-r²SCAN": 1.95, "HISS": 1.82, "r²SCAN": 0.66}, "distance_between_the_minima_u½Å": {"HSE06": 3.26, "DD-r²SCAN": 3.23, "HISS": 3.16, "r²SCAN": 3.07}, "longest_move_of_an_atom_Å": {"HSE06": 0.27, "DD-r²SCAN": 0.28, "HISS": 0.27, "r²SCAN": 0.28}, "part_of_each_relaxation_energy_from_ions_beyond_the_cell_eV": 0.3, "states": [{"charge": 1, "net_spin_μB": 1, "structure_in_HSE06": "One O lies 0.90 Å from a 3-fold site of O, with 1 O at 1.32 Å and 1 Ga at 2.00 Å. One O lies 0.92 Å from a 3-fold site of O, with 1 O at 1.41 Å and 1 Ga at 1.87 Å. Those two atoms are 2.65 Å apart. Of the host's other atoms, these have drawn apart: Ga–O from 1.83 to 2.39 Å.", "relaxation_is_a_rough_one_from_an_extended_curve_in": "r²SCAN", "relaxation_energy_eV": {"HSE06": 1.1, "DD-r²SCAN": 1.29, "HISS": 1.41, "r²SCAN": 0.86}, "phonon_energy_meV": {"HSE06": 28, "DD-r²SCAN": 30, "HISS": 32, "r²SCAN": 24}, "Huang_Rhys_factor": {"HSE06": 33.0, "DD-r²SCAN": 36.0, "HISS": 38.0, "r²SCAN": 27.0}}, {"charge": 0, "net_spin_μB": 0, "structure_in_HSE06": "One O lies 0.92 Å from a 3-fold site of O, with 1 O at 1.43 Å and 1 Ga at 1.87 Å. One O lies 0.92 Å from a 3-fold site of O, with 1 O at 1.43 Å and 1 Ga at 1.87 Å. Those two atoms are 2.92 Å apart.", "relaxation_energy_eV": {"HSE06": 1.51, "DD-r²SCAN": 1.66, "HISS": 1.73, "r²SCAN": 1.13}, "phonon_energy_meV": {"HSE06": 32, "DD-r²SCAN": 34, "HISS": 36, "r²SCAN": 27}, "Huang_Rhys_factor": {"HSE06": 42.0, "DD-r²SCAN": 44.0, "HISS": 44.0, "r²SCAN": 35.0}}], "electron_capture": {"reaction": "O_i–O_i(+1) + e⁻ → O_i–O_i(0)", "centre": "attractive", "energy_released_eV": {"HSE06": 2.9, "DD-r²SCAN": 3.59, "HISS": 3.57, "r²SCAN": 2.36}, "Marcus's_barrier_eV": {"HSE06": 0.49, "DD-r²SCAN": 0.76, "HISS": 0.64, "r²SCAN": 0.47}, "emitted_light_eV": {"HSE06": 1.4, "DD-r²SCAN": 1.94, "HISS": 1.84, "r²SCAN": 1.23}, "its_width_at_0_K_eV": {"HSE06": 0.59, "DD-r²SCAN": 0.62, "HISS": 0.64, "r²SCAN": 0.53}, "absorbed_light_that_frees_the_carrier_eV": {"HSE06": 4.0, "DD-r²SCAN": 4.88, "HISS": 4.98}, "doubts_on_the_cross_section": "With the coupling at O_i–O_i(+1) instead, HSE06 gives 5.2e-21 cm². An attractive centre often captures much faster through its hydrogen-like states.", "direct_multiphonon_cross_section_at_300_K_cm²": {"HSE06": 1.2e-18, "DD-r²SCAN": 3.4e-21, "HISS": 1.8e-20, "r²SCAN": 2.5e-18}, "its_range_among_the_hybrids_in_decades": 2.5, "in_HSE06": {"coupling_eV_per_u½Å": 0.0059, "coupling_taken_at": "O_i–O_i(0)", "Sommerfeld_factor_at_300_K": 7.7, "coefficient_at_300_K_cm³_per_s": 2.8e-11, "cross_section_cm²": {"150 K": 2.1e-19, "450 K": 5e-18}, "its_activation_energy_near_300_K_eV": 0.09}}, "hole_capture": {"reaction": "O_i–O_i(0) + h⁺ → O_i–O_i(+1)", "centre": "neutral", "energy_released_eV": {"HSE06": 1.31, "DD-r²SCAN": 1.95, "HISS": 1.82, "r²SCAN": 0.66}, "barrier_rests_on_an_extended_curve_in": "DD-r²SCAN, HISS and r²SCAN", "barrier_on_the_curves_eV": {"HSE06": 0.02, "DD-r²SCAN": "0.0 to 0.2, by where the extension begins", "HISS": 0.02, "r²SCAN": 0.01}, "Marcus's_barrier_eV": {"HSE06": 0.0, "DD-r²SCAN": 0.04, "HISS": 0.01, "r²SCAN": 0.03}, "emitted_light_eV": {"HSE06": 0.2, "DD-r²SCAN": 0.66, "HISS": 0.41}, "absorbed_light_that_frees_the_carrier_eV": {"HSE06": 2.81, "DD-r²SCAN": 3.61, "HISS": 3.55, "r²SCAN": 1.79}, "direct_multiphonon_cross_section_at_300_K_cm²": {"HSE06": 2.4e-15, "HISS": 1.5e-15, "r²SCAN": 1.9e-15}, "its_range_among_the_hybrids_in_decades": 0.2, "in_HSE06": {"coupling_eV_per_u½Å": 0.0081, "coupling_taken_at": "O_i–O_i(+1)", "Sommerfeld_factor_at_300_K": 1.0, "coefficient_at_300_K_cm³_per_s": 1.5e-08, "cross_section_cm²": {"150 K": 3.2e-15, "450 K": 2.1e-15}, "its_activation_energy_near_300_K_eV": -0.01}}, "agreement_between_methods": {"the_level_lies": {"in the gap's lower half": "HSE06, DD-r²SCAN, HISS and r²SCAN"}, "the_lower_barrier_on_the_curves_is": {"the hole's": "HSE06, HISS and r²SCAN"}, "the_electron's_capture_is": {"inverted": "HSE06, DD-r²SCAN, HISS and r²SCAN"}, "the_hole's_capture_is": {"inverted": "HSE06, DD-r²SCAN and HISS", "not inverted": "r²SCAN"}, "range_of_λ_among_the_hybrids_as_percent_of_its_mean": 18}, "atoms_in_HSE06": {"orbital_that_takes_the_carrier": "By Löwdin's projections at x = 0.5 and one k-point, which can make like atoms differ, it has 46% on O2 (mostly p), 19% on O3 (mostly p), 11% on O1 (mostly p) and 5% on O6 (mostly p), and 1% on the half of the atoms that is furthest from the defect.", "columns": "atom | place at x = 0, in Å from the defect's middle | move to x = 1, in Å | moments at x = 0 and 1, in μB | Bader charges likewise", "nearest_atoms": ["O1 | 0.03 1.32 0.03 | 0.06 0.18 0.03 | 0.06 0.00 | -0.63 -0.67", "O2 | -0.03 -1.32 -0.03 | 0.12 -0.08 0.09 | 0.53 0.00 | -0.33 -0.67", "O3 | -1.09 -1.44 0.74 | 0.01 -0.04 0.14 | 0.27 0.00 | -0.54 -0.77", "O4 | -1.08 1.51 0.88 | 0.00 0.02 0.00 | 0.02 0.00 | -0.75 -0.77", "Ga1 | -1.08 1.55 -1.46 | 0.03 0.01 0.04 | 0.00 0.00 | 2.00 2.00", "Ga2 | -1.19 -1.47 -1.65 | 0.13 0.01 0.23 | 0.01 0.00 | 1.99 2.00", "O5 | 1.97 0.02 -0.79 | 0.03 0.01 -0.03 | 0.01 0.00 | -1.31 -1.32", "O6 | 1.76 -3.00 -0.71 | 0.10 -0.04 -0.04 | 0.03 0.00 | -1.32 -1.33", "O7 | 1.82 3.08 -0.73 | 0.06 0.01 -0.03 | 0.00 0.00 | -1.33 -1.33", "Ga3 | -1.24 0.07 2.15 | 0.02 -0.04 -0.06 | 0.01 0.00 | 2.04 2.05", "Ga4 | -1.12 -3.14 1.93 | 0.00 0.03 -0.06 | 0.01 0.00 | 2.05 2.05", "O8 | -1.26 -1.53 3.26 | 0.01 0.01 0.06 | 0.00 0.00 | -1.34 -1.35"]}, "curves_in_HSE06": {"columns": "x | Q in u½Å | the cell's energy in eV above its own minimum, of O_i–O_i(+1) | of O_i–O_i(0). Brackets mark a point that the curve leaves out, as one charge's electrons are changing their state there or before it, and a dash one that wasn't obtained.", "points": ["-1.54 | -5.00 | 2.614 | (6.773)", "-1.15 | -3.74 | 1.412 | (5.195)", "-0.77 | -2.49 | 0.611 | 3.646", "-0.39 | -1.26 | 0.152 | 2.287", "0.00 | 0.00 | 0.000 | 1.209", "0.25 | 0.81 | 0.059 | 0.689", "0.50 | 1.63 | 0.228 | 0.310", "0.75 | 2.44 | 0.486 | 0.079", "1.00 | 3.26 | 0.804 | 0.000", "1.34 | 4.35 | 1.266 | 0.146", "1.68 | 5.46 | (1.858) | 0.608", "2.02 | 6.58 | – | 1.407", "2.38 | 7.74 | – | 2.606"]}, "host_crystal": {"primitive_cell_Å": ["0.0000 3.0398 0.0000", "-1.3888 0.0000 5.6410", "6.1283 -1.5199 0.0022"], "supercell_matrix": [[-2, -2, -1], [-4, 1, 0], [1, -1, -2]], "nearest_image_Å": 12.6, "means_over_directions_in_r²SCAN": {"optical_permittivity": 3.78, "static_permittivity": 11.0, "mean_longitudinal_optical_phonon_meV": 80}, "masses_of_one_band_and_valley_in_HSE06": {"electron": {"density_of_states": 0.27, "harmonic_mean": 0.27}, "hole": {"density_of_states": 3.7, "harmonic_mean": 3.6}}}, "notes_on_the_results": {"notes_with_values_in_HSE06_unless_they_name_another_method": ["This O_i–O_i(+1) lies 0.03 eV above the lowest that was found at that charge. The level between the two charges' lowest states is at 1.34 eV from the valence band's edge.", "O_i–O_i(+1) is never the lowest charge (a negative U), by at least 0.00 eV: +2 and 0 are equal at 1.34 eV from the valence band's edge.", "In HSE06 the carrier moves to other atoms on the way to the valence band, and the curves follow it. Its first orbital might give a lower barrier.", "In DD-r²SCAN and HISS the carrier changes its orbital on the defect between the minima. The curves keep to one orbital, so barriers beyond that change are less sure."]}, "run_times": ["HSE06 relaxation and search for lower electronic states in our DFT code, 3 runs (172 atoms): 22 to 65 s each on one H100.", "HSE06 in our DFT code: both charges' relaxations, the points of both curves, and the searches for lower electronic states (172 atoms): 193 s on one H100.", "HSE06 relaxation of the perfect supercell, and band edges in the primitive cell, in our DFT code (170 atoms): 19 s on one H200.", "HSE06 electron–phonon couplings with the band edges in our DFT code (172 atoms): 171 s on one H100.", "DD-r²SCAN in our DFT code: both charges' relaxations, the points of both curves, and the searches for lower electronic states (172 atoms): 269 s on one H100.", "DD-r²SCAN relaxation of the perfect supercell, and band edges in the primitive cell, in our DFT code (170 atoms): 17 s on one H200.", "HISS in our DFT code: both charges' relaxations, the points of both curves, and the searches for lower electronic states (172 atoms): 297 s on one H100.", "HISS relaxation of the perfect supercell, and band edges in the primitive cell, in our DFT code (170 atoms): 51 s on one H200.", "r²SCAN in our DFT code: both charges' relaxations, the points of both curves, and the searches for lower electronic states (172 atoms): 948 s on 32 vCPUs (Intel Xeon 6975P-C).", "r²SCAN relaxation of the perfect supercell, and band edges in the primitive cell, in our DFT code (170 atoms): 20 s on 32 vCPUs (AMD EPYC)."]}